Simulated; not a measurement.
{"kind": "a ferroelectric domain wall's energy and its barrier to moving", "material": "Hf₀.₅Zr₀.₅O₂ (ordered, in planes that alternate along c)", "phase": "the polar orthorhombic phase (Pca2₁), with its long axis a, its polar and spacer layers of oxygen stacked along b, and its polar axis c. Its non-polar parent is taken as the cubic fluorite", "condition": "on its own relaxed lattice", "wall": "180° wall on (110), with the tetragonal pattern reversed and the polar layers in register", "domains": "B is A under the operation (a,b,−c) about a cation's site of the cubic fluorite. The tetragonal pattern is the oxygen columns' alternating shift along a.", "route": "As the wall moves, each oxygen stays within its own tetrahedron of cations.", "method": "Plane-wave PAW DFT at 0 K, with no applied field and no zero-point energy, in our DFT code, whose builds are named with the runs below. The main method is r²SCAN+rVV10, on whose forces the structures were relaxed. The periodic cell has 180 sites and two walls, and is 55 Å long. Its first two vectors are the single domain's, and its third was free. The two domains were joined at a plane and relaxed, from 1 start. The learned potential PET-MAD then relaxed 15 shaken or shifted copies of one wall, and DFT tried 2 of the other forms that it found. The step is a climbing elastic band of 11 images, on which one wall moves by 3.64 Å to its next like place, everywhere at once. PET-MAD relaxed 4 starting paths, and DFT 2 of them, with steps that the potential proposed. For those starts and steps, a rough term for long-range electric fields was added to the potential. All that was done again in r²SCAN and PBEsol, each from its own relaxed crystal. The values in LDA and HSE06 are single points on the main method's structures, stretched to each one's own lattice, which tend to agree better than separate relaxations would. Our DFT code's energies are on a 4×3×1 k-mesh through Γ, where the relaxations had it shifted, at a cutoff of 540 eV (510 in HSE06). Its search for lower electronic states was on for each of those points, which were closed shells, without spin. A real wall moves far more easily, by small nuclei and with the help of heat.", "numerical_checks": "In a few early wurtzites and PbTiO₃, VASP's wall energies and barriers on the same structures lay within 3% of these. In 19 walls a search three times as wide changed no energy by over 0.1%, and lowered no barrier by over 3.4 mJ/m² (7%). In short cells of 17 wurtzites and PbTiO₃ the RPA's wall energies lay 3 to 14% over r²SCAN's, and its barriers within 9%. In AgI, CuI and CuBr its energies were 25 to 290% higher, and its barriers up to 41%. In nine fluorites its energies lay within 3%, but for the Pbca wall's, which were about 10 mJ/m² (35 to 71%) lower, and its barriers were up to 54% higher. In longer cells GaN's values moved by under 1%, and the energy and barrier of PbTiO₃'s 90° wall by 1.5 and 11%.", "series": ["Domain walls in Hf₀.₅Zr₀.₅O₂ (ordered, in planes that alternate along c), on its own relaxed lattice, changing the wall", "The 180° wall on (110), with the tetragonal pattern reversed and the polar layers in register, moving so that each oxygen stays within its own tetrahedron of cations, in crystals of the fluorite family on their own lattices, changing the crystal"], "lab_check": "No measured wall energy, barrier or binding energy was found for HfO₂ or ZrO₂, so these values are unchecked. Of the first twelve 180° walls calculated in Hf₀.₅Zr₀.₅O₂, the main method's lowest is the one that is locally Pbca, which is the one that has been imaged (PMC8814215). That is a weak test, since earlier calculations agree. A preprint's line scans find more La at two of HfO₂'s walls than in the domains (arXiv:2603.15041), and our mark, set beforehand, was that La paired with a vacancy binds by over 0.05 eV at more than half of the walls. It does so at four of the six that were calculated, one of them by only 0.07 eV, and the other two give no binding, since the vacancy hops. That too is weak, as it tests only a sign, and our rule for telling a hop was settled after those runs.", "wall_energy_mJ_per_m2": {"r²SCAN+rVV10": 163.5, "r²SCAN": 178.1, "PBEsol": 159.8, "LDA": 160.7, "HSE06": 196.8}, "barrier_to_one_step_mJ_per_m2": {"r²SCAN+rVV10": 610.6, "r²SCAN": 584.5, "PBEsol": 558.5, "LDA": 560.1, "HSE06": 541.7}, "agreement": "The methods agree on the sign of the wall's energy, and span 19% of the largest value. The methods agree on the sign of the barrier, and span 11% of the largest value.", "frame": "The wall lies in the xy plane, with the domain A above it and B below, and a step moves it upwards, so that B grows. From the non-polar parent, A's cations are shifted against its anions towards +x, and B's towards −x, and at a 90° wall both towards +z as well. A row is a line of atoms along x.", "in_r²SCAN+rVV10": {"single_domain": {"lattice_Å": {"a": 5.251, "b": 5.039, "c": 5.063}, "change_of_polarisation_as_the_wall_passes_by_Berry_phases_µC_per_cm2": 107.8}, "expansion_across_the_wall_pm": -7, "offset_of_A's_cation_lattice_from_B's_along_x_and_y_pm": [6, 3], "rows_across_the_wall": {"columns": "element, height above the wall (Å), shift along x (Å) from the middle of its four cations in the cubic parent", "rows": ["O -8.2 0.575", "O -8.2 0.002", "O -6.4 0.003", "O -6.4 0.583", "O -4.6 0.596", "O -4.6 0.001", "O -2.8 -0.008", "O -2.8 0.644", "O -1.0 0.855", "O -1.0 0.012", "O 0.9 -0.013", "O 0.9 -0.838", "O 2.7 -0.634", "O 2.7 0.011", "O 4.5 -0.001", "O 4.5 -0.594", "O 6.3 -0.581", "O 6.3 -0.003", "O 8.1 -0.002", "O 8.1 -0.577"]}, "bonds_and_charges": {"about": "An ion's neighbours are the counter-ions within 1.27 times the mean of its three shortest bonds.", "in_a_domain": {"Hf": {"ions_by_number_of_neighbours": {"7": 2}, "shortest_mean_longest_bond_Å": [2.032, 2.144, 2.233], "least_and_most_Bader_charge": [2.73, 2.73]}, "O": {"least_and_most_Bader_charge": [-1.36, -1.34]}, "Zr": {"ions_by_number_of_neighbours": {"7": 2}, "shortest_mean_longest_bond_Å": [2.032, 2.16, 2.248], "least_and_most_Bader_charge": [2.69, 2.69]}}, "within_2.9_Å_of_the_wall": {"Zr": {"ions_by_number_of_neighbours": {"7": 4}, "shortest_mean_longest_bond_Å": [2.022, 2.161, 2.305], "least_and_most_Bader_charge": [2.68, 2.69]}, "O": {"least_and_most_Bader_charge": [-1.36, -1.33]}, "Hf": {"ions_by_number_of_neighbours": {"7": 4}, "shortest_mean_longest_bond_Å": [2.02, 2.144, 2.258], "least_and_most_Bader_charge": [2.72, 2.73]}}, "the_same_at_the_top_of_the_step": {"Hf": {"ions_by_number_of_neighbours": {"7": 2, "8": 2}, "shortest_mean_longest_bond_Å": [2.026, 2.174, 2.469], "least_and_most_Bader_charge": [2.72, 2.75]}, "O": {"least_and_most_Bader_charge": [-1.38, -1.31]}, "Zr": {"ions_by_number_of_neighbours": {"7": 2, "8": 2}, "shortest_mean_longest_bond_Å": [2.031, 2.186, 2.428], "least_and_most_Bader_charge": [2.68, 2.71]}}}, "step": {"wall's_area_in_the_cell_Å2": 36.8, "images'_energies_meV": [0, 62, 325, 732, 1112, 1335, 1404, 1344, 1121, 741, 299, 56, 0], "share_of_the_step's_dipole_by_formal_charges": [0.0, 0.04, 0.12, 0.22, 0.31, 0.4, 0.48, 0.56, 0.66, 0.77, 0.88, 0.95, 1.0], "furthest_move": "O, by 2.10 Å", "order": "The cell's 2 moving rows go together.", "field_that_would_tilt_every_image_below_the_start_to_first_order_MV_per_cm": 40.0}}, "in_r²SCAN": {"lattice_Å": {"a": 5.266, "b": 5.051, "c": 5.078}, "change_of_polarisation_as_the_wall_passes_by_Berry_phases_µC_per_cm2": 103.7}, "in_PBEsol": {"lattice_Å": {"a": 5.242, "b": 5.034, "c": 5.056}, "change_of_polarisation_as_the_wall_passes_by_Berry_phases_µC_per_cm2": 108.8}, "band_edges": {"about": "On the k-mesh, with the potentials lined up in the middles of the domains.", "r²SCAN+rVV10": {"gap_of_a_single_domain_eV": 4.517, "gap_of_the_cell_with_walls_eV": 4.544, "shifts_of_its_valence_and_conduction_edges_eV": [-0.02, 0.0]}, "HSE06": {"gap_of_a_single_domain_eV": 5.631, "gap_of_the_cell_with_walls_eV": 5.659, "shifts_of_its_valence_and_conduction_edges_eV": [-0.02, 0.0]}}, "structure_in_r²SCAN+rVV10": {"about": "The atoms within 5.5 Å of the plane where the domains were joined, in Å.", "cell": [[5.063, 0.0, 0.0], [0.0, 7.278, 0.0], [0.007, -1.34, 54.394]], "atoms": ["Hf -0.051 3.551 -4.329", "Hf -0.034 7.322 -4.462", "O 1.790 4.582 -4.673", "O 4.363 5.520 -3.815", "O 1.215 1.888 -4.638", "O 3.762 1.755 -4.723", "Zr 2.457 5.197 -2.754", "Zr 2.486 1.690 -2.904", "O 1.164 3.423 -2.452", "O 3.714 3.402 -2.648", "O 1.850 7.018 -3.460", "O 4.440 7.969 -2.541", "Hf 0.034 0.068 -0.721", "Hf -0.167 3.866 -0.848", "O 2.007 1.051 -1.047", "O 4.729 1.991 -0.097", "O 1.196 5.622 -1.122", "O 3.747 5.668 -1.023", "Zr 2.638 1.723 0.834", "Zr 2.450 5.511 0.723", "O 1.269 -0.041 1.110", "O 3.810 -0.078 1.016", "O 0.475 4.470 1.025", "O 2.839 3.585 0.040", "Hf -0.003 3.886 2.899", "Hf 0.024 0.388 2.746", "O 0.631 5.825 3.398", "O 3.131 4.845 2.522", "O 1.305 2.152 2.453", "O 3.847 2.179 2.634", "Zr 2.528 5.542 4.453", "Zr 2.540 2.027 4.330", "O 1.261 3.694 4.624", "O 3.807 3.822 4.717", "O 0.692 0.945 4.656", "O 3.203 0.045 3.757"]}, "run_times": ["r²SCAN+rVV10 relaxation of the unit cell in our DFT code, with starts or steps proposed by the learned potential PET-MAD, and its Berry phases (12 atoms): 55 s on 8 vCPUs (AMD EPYC).", "r²SCAN+rVV10 relaxations and elastic bands of a clean wall in our DFT code, with starts or steps proposed by the learned potential PET-MAD and a rough term for long-range fields (180 atoms): 12,019 s on 16 vCPUs (AMD EPYC).", "r²SCAN+rVV10 single points in our DFT code, with a search for lower electronic states (180 atoms): 1,432 s on 16 vCPUs (AMD EPYC).", "LDA relaxation of the unit cell in our DFT code, with starts or steps proposed by the learned potential PET-MAD, and its Berry phases (12 atoms): 55 s on 8 vCPUs (AMD EPYC).", "LDA single points in our DFT code, with a search for lower electronic states (180 atoms): 564 s on 16 vCPUs (AMD EPYC).", "HSE06 relaxation of the unit cell in our DFT code, with starts or steps proposed by the learned potential PET-MAD (12 atoms): 60 s on 8 vCPUs (AMD EPYC).", "HSE06 single points in our DFT code, with a search for lower electronic states (180 atoms): 189 s on one H100.", "r²SCAN relaxation of the unit cell in our DFT code, with starts or steps proposed by the learned potential PET-MAD, and its Berry phases (12 atoms): 61 s on 8 vCPUs (AMD EPYC).", "r²SCAN relaxations and elastic bands of a clean wall in our DFT code, with starts or steps proposed by the learned potential PET-MAD and a rough term for long-range fields (180 atoms): 11,886 s on 16 vCPUs (AMD EPYC).", "r²SCAN single points in our DFT code, with a search for lower electronic states (180 atoms): 2,010 s on 16 vCPUs (AMD EPYC 9755).", "PBEsol relaxation of the unit cell in our DFT code, with starts or steps proposed by the learned potential PET-MAD, and its Berry phases (12 atoms): 62 s on 8 vCPUs (AMD EPYC).", "PBEsol relaxations and elastic bands of a clean wall in our DFT code, with starts or steps proposed by the learned potential PET-MAD and a rough term for long-range fields (180 atoms): 10,459 s on 16 vCPUs (AMD EPYC).", "PBEsol single points in our DFT code, with a search for lower electronic states (180 atoms): 692 s on 16 vCPUs (AMD EPYC)."]}